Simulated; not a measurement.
{"formula": "SiAs2", "space_group": "C2/m", "property": "Bader charges", "method": {"name": "r²SCAN+rVV10, with Bader's analysis of the density", "program": "our DFT code", "known_error": "In our tests on over 100 crystals, our DFT code's and VASP's mean charges of an element differed by 0.01 e in the median, and by about 0.3 e at most, in perchlorates, where our DFT code's match a calculation with all the electrons."}, "notes": ["Sites are numbered by element in the order of the structure's list, and are given only where an element's atoms differ by 0.05 e or more.", "A Bader charge is not an oxidation state: in a salt it's usually smaller, and in an alloy it also counts how the atoms share the space.", "Our own script averages the atoms' charges, and gives any maximum of the density on a bond between two like atoms of a non-metal or metalloid to those atoms."], "caution": "The crystal's structure or ground state is in some doubt; see the notes after the results.", "values": {"mean_charges_e": {"Si": 1.03, "As": -0.51}, "charges_of_unlike_sites_e": {"As1": -0.24, "As2": -0.79}, "mean_basin_volumes_Å3": {"Si": 13.9, "As": 28.6}}, "structure": {"cell": {"a": 12.153, "b": 3.645, "c": 6.917, "beta": 111.79}, "sites": [["Si", "4i", 0.1951, 0, 0.1123], ["As", "4i", 0.1743, 0, 0.4405], ["As", "4i", 0.3943, 0, 0.1137]], "relaxed_in": "r²SCAN+rVV10", "starting_structure": "a calculated one from the Alexandria database"}, "ground_state": {"method": "r²SCAN+rVV10", "program": "our DFT code", "energy_above_hull_meV_per_atom": 87, "magnetic_order": "none"}, "notes_on_the_results": {"notes": ["The remaining notes are on the crystal's structure and ground state.", "The crystal lies 87 meV per atom above another structure of this formula, one from the Materials Project in space group Pbam.", "At its size, the gap in r²SCAN+rVV10 is typically 20 to 40% too narrow, by our tests, and can be under half the real one."]}, "run_times": {"this_property": ["Our DFT code, r²SCAN+rVV10 single point with Bader charges (6 atoms, 288 k-points): 40 s on 4 vCPUs (Intel Xeon)."]}}